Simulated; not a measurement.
{"formula": "Au5Sb", "space_group": "C2/m", "property": "optical response and colour of a metal", "method": {"name": "r²SCAN", "program": "dft", "known_error": "In our tests on 21 metals, its reflectance near 633 nm missed the measured one by 4 percentage points in the median, but by 19 to 28 in copper, TiN and AuAl₂, and in an earlier test by 38 in VN."}, "notes": ["The spectrum is that of independent particles, without local fields or spin–orbit coupling. The free electrons' damping isn't calculated, but taken as 0.1 eV. The transitions between bands are smeared by 0.1 eV, and their lifetimes, which would smooth peaks and dips, are left out.", "A reflectance is a flat surface's at normal incidence, and the colour is that of its mirror reflection in daylight. They and ε are means over polarisations. The film is free-standing and has that mean ε, and the sunlight is AM1.5G. The sphere is far smaller than the wavelength, and a value for a range is a mean over photon energy.", "r²SCAN puts the filled d bands of Au too high, so any transitions from them begin too low, in a true metal by some tenths of an eV.", "The lowest plasmon is taken as the first energy at which ε₁ rises through zero with an ε₂ under 2, or under 5 if that zero is sharp."], "caution": "The crystal's structure or ground state is in some doubt; see the notes after the results.", "structure": {"cell": {"a": 9.436, "b": 4.033, "c": 6.256, "beta": 108.52}, "sites": [["Au", "2a", 0, 0, 0], ["Au", "4i", 0.3329, 0, 0.1554], ["Au", "4i", 0.3294, 0, 0.674], ["Sb", "2c", 0, 0, 0.5]], "relaxed_in": "r²SCAN", "starting_structure": "a calculated one from the Alexandria database"}, "values": {"unscreened_plasma_energy_of_free_electrons_eV": 6.12, "least_unscreened_plasma_energy_over_polarisations_eV": 5.75, "polarisation_of_plasmon_and_onset": "in the direction in which the crystal conducts best", "lowest_plasmon_eV": null, "interband_onset_eV": null, "reflectance_percent": {"450 nm": 61, "550 nm": 68, "633 nm": 69, "650 nm": 69}, "permittivity_at_633_nm": {"ε1": -14, "ε2": 21}, "interband_ε2": {"0.5 eV": 57, "0.75 eV": 69, "1 eV": 53, "1.25 eV": 43, "1.5 eV": 29, "2 eV": 20, "3 eV": 10, "5 eV": 5.8}, "plasmonic_quality_−ε1/ε2_at_633_nm": 0.66, "colour_CIELAB": {"L*": 86, "a*": -1, "b*": 5, "C*": 5}, "sunlight_absorbed_by_an_opaque_piece_percent": 29, "daylight_through_a_10_nm_film_percent": 22, "width_of_hyperbolic_range_eV": 0.0, "absorption_of_a_small_sphere_in_water_um2_per_um3": {"400 to 700 nm": 17, "700 to 1350 nm": 3.1}, "mean_interband_ε2_from_800_to_2500_nm": 52}, "ground_state": {"method": "r²SCAN", "program": "dft", "energy_above_hull_meV_per_atom": 91, "magnetic_order": "none"}, "notes_on_the_results": {"notes": ["The free electrons' plasma energy is 6.12 eV (6.5 nearly perpendicular to the ab plane, 6.1 along b and 5.7 at 5° from a). The plasmon is given for light polarised in the direction in which the crystal conducts best. That polarisation's ε₁ first rises through zero at 10.45 eV, but with an ε₂ of 2.2 that is too damped to count as a plasmon. With such a loss a zero counts only if its width is under a fifth of its energy, and this one's width is 4.45 eV. That polarisation has no plasmon up to 22 eV.", "Up to 8 eV, the mean ε₂ of the transitions between bands has a local peak of 70 at 0.7 eV. For light polarised in the direction in which the crystal conducts best, the ε₂ of the transitions between bands is already over 1 at 0.3 eV, the lowest energy that is looked at, so no onset is given.", "At 633 nm, depending on the polarisation, the reflectance runs from 67 to 72%, a contrast of 5 points.", "The absorption of a small sphere of it in water has no strong, clear peak between 0.5 and 5 eV, but rises to 84 μm² per μm³ by 5 eV. The sphere's plasmon needs ε₁ near −3.5 and a small ε₂.", "The remaining notes are on the crystal's structure and ground state.", "Another structure of this formula, one from Alexandria in space group P-62m, lies 8 meV per atom below the crystal."]}, "run_times": {"this_property": ["r²SCAN single point with independent-particle optics (6 atoms, 576 k-points, 90 bands, k·p interpolation between the k-points): 1.8 min on 4 vCPUs (Intel Xeon)."]}}